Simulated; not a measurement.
{"formula": "Rh", "space_group": "Fm-3m", "property": "a first look at the mean thermal expansion and, from orthorhombic up, each axis's", "method": {"name": "quasi-harmonic phonons in a learned potential, starting from the crystal as relaxed in r²SCAN", "program": "the learned potential PET-OMAD", "settings": {"potential": "PET-OMAD"}, "run_in": "PET-OMAD", "by_quantity": ["bulk modulus: PET-OMAD, Reuss's bound at 300 K, on a structure that the potential relaxed and DFT didn't", "Grüneisen parameter, linear thermal expansion: PET-OMAD, quasi-harmonic to first order, on a structure that the potential relaxed and DFT didn't, at 300 K", "heat capacity: PET-OMAD, quasi-harmonic to first order, at constant pressure, on a structure that the potential relaxed and DFT didn't, at 300 K", "mean linear thermal expansion: PET-OMAD, quasi-harmonic to first order, on a structure that the potential relaxed and DFT didn't"], "in_general": "The potential, not DFT, relaxes the crystal, whose phonons are calculated with it pulled and pushed. Grüneisen's relation gives the expansion, at the volume of 0 K. A potential's phonons can change erratically with strain. Which axis expands most is often wrong. The potential gives the forces and stresses. Our own scripts relax the crystal and take its compliance and force constants by finite differences, phonopy interpolates those, and the scripts sum over the modes.", "caveats": ["This first-order formula was chosen here over the full quasi-harmonic one because it matched measured expansions better, and this crystal may have been among those compared."]}, "structure": {"cell": {"a": 3.8}, "sites": [["Rh", "4a", 0, 0, 0]], "relaxed_in": "r²SCAN", "starting_structure": "a measured one from the Crystallography Open Database"}, "values": {"mean_linear_thermal_expansion_at_300_K_by_a_learned_potential_in_10⁻⁶/K": 8.2, "mean_linear_thermal_expansion_from_300_to_1000_K_by_a_learned_potential_in_10⁻⁶/K": 8.6, "mean_Grüneisen_parameter_at_300_K_by_a_learned_potential": 2.5, "thermal_pressure_coefficient_at_300_K_by_a_learned_potential_in_MPa/K": 7.18, "Reuss_bulk_modulus_at_300_K_by_a_learned_potential_in_GPa": "285.7 (and 293.9 at 0 K without vibrations)", "heat_capacity_at_constant_pressure_at_300_K_by_a_learned_potential_in_J/(K·mol_of_atoms)": 23.8, "thermal_expansion_along_a_at_300_K_by_a_learned_potential_in_10⁻⁶/K": 8.2, "thermal_expansion_along_b_at_300_K_by_a_learned_potential_in_10⁻⁶/K": 8.2, "thermal_expansion_along_c_at_300_K_by_a_learned_potential_in_10⁻⁶/K": 8.2}, "notes_on_the_results": {"notes": ["Thermal expansion, quasi-harmonic to first order, in the learned potential PET-OMAD, which learned PBEsol. The potential itself relaxed the crystal, to 13.48 Å³ per atom, and every value here is for that structure, which DFT didn't relax. The phonons are on a dense mesh, with the crystal pulled and pushed a little. It leaves out electrons, spins, defects, melting and other changes of phase, and any anharmonicity beyond the modes' shift with strain.", "At 300 K the mean linear coefficient is 8.2 × 10⁻⁶/K. The mean coefficient is 5.0 at 100 K, 7.6 at 200 K, 8.5 at 400 K, 8.6 at 500 K, 8.7 at 700 K, 8.8 at 1000 K and 8.8 at 1300 K, and averages 8.6 from 300 to 1000 K. The modes and the stiffness are kept as at 0 K, so a real crystal's coefficient usually rises further when hot.", "At 300 K the coefficient is the mean Grüneisen parameter, 2.50, times the heat capacity, 2.87 J/(K cm³), over three times the bulk modulus, 290.4 GPa by Reuss's bound, all at the volume that zero-point motion gives at 0 K. The first two multiply to the thermal pressure coefficient, by which the pressure rises at fixed volume: 7.18 MPa/K.", "The lowest third of the modes, at 141 cm⁻¹ on average, have a Grüneisen parameter of 1.99, and add 2.2 × 10⁻⁶/K to the mean coefficient. For the middle third (181 cm⁻¹) those are 2.51 and 2.8, and for the highest (219 cm⁻¹) 3.02 and 3.2.", "Zero-point motion changes the static crystal's volume by +0.35%, and warming to 300 K by a further +0.49%. That takes the bulk modulus from the static crystal's 293.9 GPa to 285.7. The heat capacity at 300 K is 23.4 J/(K·mol of atoms) at constant volume, and 23.8 at constant pressure."]}, "run_times": {"this_calculation": ["The learned potential PET-OMAD, relaxation (1 atom): 15 s on 4 vCPUs (Intel Xeon).", "The learned potential PET-OMAD, relaxation, and quasi-harmonic phonons in supercells (1-atom unit cell): 21 s on 4 vCPUs (AMD EPYC).", "Together these used 2.4 vCPU-minutes."]}}